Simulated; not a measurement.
{"formula": "Ba3SnGe2O8", "space_group": "P-3m1", "property": "band gap", "method": {"name": "HSE06, without phonons or spin–orbit coupling, but for the values that name the coupling", "program": "dft", "known_error": "In our tests on 31 oxides and halides of Zn, Cd, Ga, In, Ge, Sn or Sb, HSE06's gap was nearly always narrower than the measured one, by 0.55 eV on average."}, "notes": ["HSE06's band edges were sought on its k-mesh, at points where the ground state's bands lie at or near their edges, and where its own levels pointed to a narrower gap. So a place that symmetry doesn't fix is usually taken from those bands, and is only rough.", "The change that spin–orbit coupling makes to the gap is from HSE06 made self-consistent with it.", "Coordinates of k are in the reciprocal axes of the conventional cell."], "structure": {"cell": {"a": 5.957, "c": 7.64}, "sites": [["Ba", "1a", 0, 0, 0], ["Ba", "2d", "1/3", "2/3", 0.3379], ["Sn", "1b", 0, 0, 0.5], ["Ge", "2d", "1/3", "2/3", 0.7967], ["O", "2d", "1/3", "2/3", 0.0225], ["O", "6i", 0.1753, 0.8247, 0.7051]], "relaxed_in": "r²SCAN", "starting_structure": "a calculated one from the Alexandria database"}, "values": {"band_gap_eV": 3.47, "gap_type": "indirect", "valence_top_at": "K", "conduction_bottom_at": "Γ", "least_direct_gap_eV": 3.96, "least_direct_gap_at": "near k = (0.43, 0, 0.17)", "band_gap_with_spin_orbit_eV": 3.34, "least_direct_gap_with_spin_orbit_eV": 3.93}, "ground_state": {"method": "r²SCAN", "program": "dft", "energy_above_hull_meV_per_atom": 122, "band_gap_eV": 2.87, "band_gap_with_spin_orbit_eV": 2.75, "magnetic_order": "none"}, "run_times": {"this_property": ["HSE06 single point with band energies, 2 runs (14 atoms): 9 s (18 k-points, bands at 1 k-point) and 22 s (36 k-points, bands at 4 k-points) on 16 vCPUs (AMD EPYC).", "HSE06+SOC single point with band energies (14 atoms, 18 k-points, bands at 1 k-point): 59 s on 16 vCPUs (AMD EPYC).", "Together these used 24 vCPU-minutes."]}}